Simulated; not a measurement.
{"formula": "Rb2NaMnO4", "space_group": "P2_1/m", "property": "magnetic ground state among collinear orders", "method": {"name": "r²SCAN+U (U = 1.7 eV on Mn)", "program": "dft", "known_error": "On oxides and halides with a U in our tests, it told rightly whether a magnet has a net moment or is an antiferromagnet in 158 of 184, missed measured ordered moments by 0.3 μB on average, and gave an order to 10 of 11 that really have none. Its competing phases and elements may have used one too. Put on one zero, their energies agreed within 0.13 meV per atom in nine of ten, but about one magnetic run in fifty ended in another state."}, "notes": ["The moments are spins alone, and a site's is that within a sphere whose radius is about 0.4 of its atom's shortest bond.", "A label such as O3 counts that element's sites, in the structure's order.", "In our tests on oxides, the gap in r²SCAN with a U missed measured ones by 0.5 eV on average, and was about as often too wide as too narrow."], "caution": "Some of these results are doubtful; see the notes after them.", "structure": {"cell": {"a": 5.903, "b": 5.963, "c": 7.869, "beta": 92.45}, "sites": [["Rb", "2e", 0.1298, 0.25, 0.1749], ["Rb", "2e", 0.6953, 0.25, 0.489], ["Na", "2e", 0.6205, 0.25, 0.9702], ["Mn", "2e", 0.2015, 0.25, 0.7446], ["O", "2e", 0.2002, 0.25, 0.5307], ["O", "2e", 0.9338, 0.25, 0.8145], ["O", "4f", 0.3423, 0.0218, 0.8242]], "relaxed_in": "r²SCAN+U (U = 1.7 eV on Mn)", "starting_structure": "a measured one from the Crystallography Open Database"}, "values": {"magnetic_order": "ferromagnetic", "kind_of_order_is_decided_in_this_method": false, "net_moment_μB_per_formula_unit": 2.0, "magnetisation_T": 0.17, "site_moments_μB": {"Mn": 1.54, "O3": 0.03}, "list_of_orders": [{"order": "spins opposed in half of the Mn–Mn pairs at 5.35 Å, half at 5.61 Å and none at 5.90 Å", "energy_meV_per_magnetic_atom": -0.1}, {"order": "spins opposed in all of the Mn–Mn pairs at 5.35 Å, none at 5.61 Å and none at 5.90 Å", "energy_meV_per_magnetic_atom": -0.1}, {"order": "parallel spins", "energy_meV_per_magnetic_atom": 0}, {"order": "spins opposed in half of the Mn–Mn pairs at 5.35 Å, half at 5.61 Å and all at 5.90 Å", "energy_meV_per_magnetic_atom": 0.1}]}, "ground_state": {"method": "r²SCAN+U", "program": "dft", "energy_above_hull_meV_per_atom": 0}, "notes_on_the_results": {"notes": ["By their coarse meshes of k-points, the list's energies can be several meV off.", "The lowest orders that were compared lie within 1 meV per magnetic atom of each other, so in this method the crystal would order only below about 10 K, if at all, unless other pairs of spins couple more strongly.", "The magnetic order is undecided, since the lowest states are too close to rank with confidence. One of them has opposed spins and no net moment, and the values are for another.", "No state is clearly lower than this one, of those found from 11 collinear starts. The list's distances and energies, per Mn, are from rougher runs with fewer k-points, on the structure relaxed from parallel spins. With the full k-points, and relaxed only where that promised a gain, the best other state lies 0.1 meV per Mn lower. That is so slight that parallel spins are shown by convention. The gap depends on the order: in r²SCAN+U and on the same k-points, another state, with opposed spins and no net moment, has a gap that is 0.18 eV wider. The list leaves out further states, from +0.3 up.", "The electrons with a U may settle in several states, and this is the lowest that a search found in this cell."]}}